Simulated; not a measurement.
{"formula": "MnSnS3", "space_group": "Pnma", "property": "electric field gradients and quadrupole couplings", "method": {"name": "r²SCAN+rVV10", "program": "dft", "known_error": "In our tests on 74 crystals, none a known magnet or with a U, 83 quadrupole couplings lay typically 10% from the measured ones, but small ones can be far off, and in four salts with nearly degenerate d orbitals Fe's Mössbauer splittings were mostly 1.6 to 3 times too large."}, "notes": ["The gradients are for atoms at rest. Vzz is the tensor's principal value of largest size. A coupling is the size of eQVzz/h, for the isotope's tabulated quadrupole moment Q (Stone, IAEA, INDC(NDS)-0833, 2021). A site's number counts its element's sites in the structure's order.", "Spin–orbit coupling is left out, which can move the gradients at and beside Sn. In our tests it moved some heavy elements' by next to nothing, and Bi's in Bi₂Se₃ by over half.", "The gradients are those of the magnetic state, whose order, uneven filling of the orbitals or slight distortion can give a site a gradient or an asymmetry that the structure's symmetry forbids. Where it makes a site's atoms differ, the largest is given. An NQR line leaves out the hyperfine field of that order, which would split it.", "The remaining notes are on the crystal's structure and ground state.", "Without a U, r²SCAN+rVV10 can turn an insulating sulfide or selenide with moments into a metal, as r²SCAN did GaV₄S₈ in our tests, though most such metals had no gap in HSE06 either.", "r²SCAN+rVV10 can give a metal moments that are too large, or that the real one lacks, and can choose the wrong order."], "caution": "Some of these results are doubtful; see the notes after them.", "structure": {"cell": {"a": 8.648, "b": 3.564, "c": 13.055}, "sites": [["Mn", "4c", 0.1574, 0.25, 0.0491], ["Sn", "4c", 0.0209, 0.25, 0.666], ["S", "4c", 0.0077, 0.25, 0.8978], ["S", "4c", 0.184, 0.25, 0.4891], ["S", "4c", 0.274, 0.25, 0.2107]], "relaxed_in": "r²SCAN+rVV10", "starting_structure": "a calculated one from the Open Quantum Materials Database"}, "values": {"sites": {"Mn": {"Vzz_1e21_V_per_m2": -1.43, "asymmetry": 0.63, "Vzz_axis": "towards a neighbouring S", "isotope": "55Mn", "quadrupole_coupling_size_MHz": 11.4, "highest_NQR_line_MHz": 3.21}, "Sn": {"Vzz_1e21_V_per_m2": -12.4, "asymmetry": 0.58}, "S1": {"Vzz_1e21_V_per_m2": -1.04, "asymmetry": 0.46, "isotope": "33S", "quadrupole_coupling_size_MHz": 1.75, "highest_NQR_line_MHz": 0.906}, "S2": {"Vzz_1e21_V_per_m2": -4.38, "asymmetry": 0.18, "isotope": "33S", "quadrupole_coupling_size_MHz": 7.35, "highest_NQR_line_MHz": 3.7}, "S3": {"Vzz_1e21_V_per_m2": 3.65, "asymmetry": 0.4, "isotope": "33S", "quadrupole_coupling_size_MHz": 6.12, "highest_NQR_line_MHz": 3.14}}}, "ground_state": {"method": "r²SCAN+rVV10", "program": "dft", "energy_above_hull_meV_per_atom": 93, "magnetic_order": "ferromagnetic"}, "notes_on_the_results": {"notes": ["By Löwdin's projections, Mn's d orbitals hold 5.39 electrons, and dxy + dx²−y² − (dxz + dyz)/2 − dz² is −0.03, with z along the axis of Vzz. These counts move charge from anions to cations, so they compare only between sites with like neighbours, and to about 0.03 electron. A positive imbalance makes Vzz more positive, but uneven p orbitals, which aren't counted, often outweigh it.", "At Sn, S1, S2 and S3, a coarser mesh of k-points may change the gradient by up to a quarter, or by 0.04 × 10²¹ V/m² where it is small."]}, "run_times": {"this_property": ["r²SCAN+rVV10 single point with electric field gradients, 2 runs (20 atoms, spin-polarised): 61 s (240 k-points) and 80 s (480 k-points) on 16 vCPUs (AMD EPYC).", "r²SCAN+rVV10 single point (20 atoms, 224 k-points, spin-polarised): 94 s on 16 vCPUs (AMD EPYC).", "Together these used 63 vCPU-minutes."]}}